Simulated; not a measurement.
{"step": "Ir(C2H4)2(acac)* → Ir(C2H4)2* + acac*", "covered_by": "Si*, 12 in the cell, or 7.4 a nm²", "abbreviations": {"acac": "acetylacetonate, C5H7O2"}, "face": "Ir(111)", "about": "Part of a network of reactions for the thermal atomic layer deposition of Ir on itself. The slab was cut from the crystal at rev-vdW-DF2's lattice (a = 3.859 Å), and is 11.1 Å thick, with its lowest 67% of atoms held. In rev-vdW-DF2's tests of this slab with Cl, CO and an adatom, a finer k-mesh than the energies' moved an energy of adsorption by up to 0.02 eV (1.0%), a wider cell (where the site was the same) by 0.05 eV (2.3%), and more held layers by 0.06 eV (2.9%), where the percentages are of those energies' mean size.", "method": "Plane-wave PAW DFT in our DFT code. rev-vdW-DF2 made the structures and vibrations, from starts that learned potentials proposed, and r²SCAN+rVV10, optB88-vdW and RPBE are single points on those structures. optB88-vdW is close kin to rev-vdW-DF2, so their agreement shows little. RPBE has no dispersion, so it binds large fragments too weakly, to the slab and to each other. A star marks what is adsorbed. Energies are electronic, with no zero-point energy unless they say so. PET-MAD ran with D3 dispersion. The slab is Ir150, with its lowest 100 atoms held, in a cell of 1.61 nm² by 30 Å, with a dipole correction. Its k-mesh is 2×2 shifted for structures and 3×3 shifted for energies, which are extrapolated from a Gaussian smearing of 0.2 eV. Each energy had a search for lower electronic states. rev-vdW-DF2's also tested for a magnet, and the other methods have spin only where it found one. In a bond or a structure the slab's atoms are marked (s) and the layer's (l), and z is from the slab's highest atom under the layer alone. Atoms count as bonded within 1.22 times the sum of their covalent radii plus 0.1 Å, and hollows of different stacking aren't told apart. Wavenumbers are with the slab held still, so by the reduced mass the stretch of a bond to one of its atoms is too low, by up to about half where that atom is much the lighter. The layer is held still too, so the stretch of a heavy atom's bond to one of its light atoms can be several times too low. The layer serves as the surface. Its atoms stay near their places in the lowest arrangement found in which all touch the slab, and none of the slab's moves by over about 1.8 Å. Each energy is taken against that layer alone. Whatever the equation names is added to the whole layer. Whether such a layer would form, or last at a process's temperature, isn't tested here. Each reactant and product is at its lowest found, in a cell of its own with the whole layer.", "the_layer_alone_in_rev-vdW-DF2": {"copies_by_their_bonds": {"Si to 3 Ir": 12}, "contacts_of_bonding_length_between_copies": {"Si–Si": 10}}, "search": "The learned potential PET-MAD began 32 scans, and refined the lowest. DFT tried 3 of its lowest paths, and a lower one may exist. Moves between sites are taken to be faster than the step.", "known_errors": ["Against 15 barriers of small molecules on Ru, Rh, Ir and NiAl, derived from measurements (three are those of functionals that match molecular beams, one of them RPBE), the mean absolute error was 0.41 eV (46% of the mean size) in rev-vdW-DF2, 0.50 (55%) in r²SCAN+rVV10, 0.35 (39%) in optB88-vdW and 0.16 (18%) in RPBE. On average rev-vdW-DF2 put the 7 from the gas 0.56 eV (77%) too low, the 5 splittings on the surface 0.29 eV (31%) too low and the 3 recombinations 0.28 eV (22%) too high. In rev-vdW-DF2, 29 differences between them of over 0.2 eV (0.87 on average) were 58% off, and 86% had the right sign. So rev-vdW-DF2 missed our pass mark (0.2 eV and 25%, with differences under 50% off and 85% right in sign). RPBE met it. Trends between faces are barely tested. No measured case had a halogen, a precursor or a large ligand, or was on Mo or a silicide.", "In all 26 whole reactions that were checked against tabulated enthalpies (of metal halides, carbonyls and RuO₄), all four methods put the way from the gaseous precursor to the film too far uphill, by a mean 1.6 to 1.9 eV a molecule (47% to 57% of the mean size). Their spread doesn't show this error, and how it's shared among the steps is unknown.", "That check is of clean faces. Among spectators only two values were checked, water's binding among O on Ru and CO's barrier to burning among O on Rh (with 0.44 of a layer, against the measured 0.5), and the mean absolute error was 0.18 eV (20% of the mean size) in rev-vdW-DF2, 0.33 (37%) in r²SCAN+rVV10, 0.18 (21%) in optB88-vdW and 0.27 (30%) in RPBE. These are too few for a pass.", "A lower arrangement may exist. A fragment that is no step's reactant has seldom had such a start.", "Of 161 random states and tops on covered faces, a search twice as long from another seed found one lower by over 0.1 eV for 29 (18%), by 1.12 eV at most, and only a higher one for 25. It found one for 1 of the 2 that had none.", "In 14 random cases with no spin in the narrower cells, VASP's r²SCAN+rVV10 gave the saddles' heights over their two ends within 0.008 eV of this program's on average (1.0% of their mean size), and 0.04 eV at worst."], "outcome": "The top is a saddle that was converged on DFT's forces, with a negative curvature along its mode. DFT relaxations from its two sides gave the structures before and after it. Those could stop at 0.05 eV/Å, so either may be a shelf and no true minimum.", "top_above_the_reactants_eV": {"covered": {"rev-vdW-DF2": 0.29, "r²SCAN+rVV10": 0.32, "optB88-vdW": 0.31, "RPBE": 0.46, "range": "0.17 eV, 49% of their mean size (0.03 eV without RPBE)"}}, "top_above_the_free_molecule_eV": {"covered": {"rev-vdW-DF2": -2.85, "r²SCAN+rVV10": -3.56, "optB88-vdW": -2.89, "RPBE": -0.7, "range": "2.86 eV, 114% of their mean size (0.71 eV without RPBE)", "signs": "agree"}, "clean": {"rev-vdW-DF2": -2.04, "r²SCAN+rVV10": -2.59, "optB88-vdW": -2.02, "RPBE": 0.65}}, "rise_of_the_top_from_the_clean_face_eV": {"rev-vdW-DF2": -0.81, "r²SCAN+rVV10": -0.97, "optB88-vdW": -0.87, "RPBE": -1.35, "range": "0.54 eV, 54% of their mean size (0.16 eV without RPBE)", "signs": "agree"}, "rates": {"about": "By transition-state theory, at kT/h over the highest in free energy of the top and the two sides, with no tunnelling, diffusion or count of equivalent paths. Where two fragments meet, a constant is per site, and is to be multiplied by both coverages. The adsorbate's atoms vibrate harmonically on a rigid slab, with imaginary modes and those under 50 cm⁻¹ raised to that, which understates the entropy of what is loosely bound. They leave out the layer's own vibrations and the entropy of its arrangements. The products apart have no energy here, so no rise to them is counted.", "°C": [200, 300, 400], "forward": {"rev-vdW-DF2_zero_point_change_to_the_top_eV": -0.01, "rev-vdW-DF2_prefactor_over_the_top_at_300_°C_per_s": "2.7e+12", "log10_rate_constant_per_s": {"rev-vdW-DF2": [9.5, 10.0, 10.4], "r²SCAN+rVV10": [9.1, 9.7, 10.1], "optB88-vdW": [9.2, 9.8, 10.2], "RPBE": [7.7, 8.5, 9.1], "range": [1.8, 1.5, 1.3], "range_without_RPBE": [0.4, 0.3, 0.3]}}, "from_the_gas": {"about": "Of an ideal gas that is trapped at every collision, and then either leaves or takes this step, on 15 sites a nm².", "collisions_per_site_and_s_at_10_Pa": [4300.0, 3900.0, 3600.0], "log10_chance_per_collision": {"rev-vdW-DF2": [0.0, 0.0, 0.0], "r²SCAN+rVV10": [0.0, 0.0, 0.0], "optB88-vdW": [0.0, 0.0, 0.0], "RPBE": [-0.3, -1.2, -2.0], "range": [0.3, 1.2, 2.0], "range_without_RPBE": [0.0, 0.0, 0.0]}}}, "in_rev-vdW-DF2": {"apart": {"Ir(C2H4)2(acac)*": "Ir to 2 Si; C to 1 Si; O to 1 Si"}, "along_the_path": {"before": {"eV_against_the_top_on_the_structures_mesh": -0.3, "parting_Ir1–O19_Å": 2.06, "bonded": "Ir to 2 Si; C to 1 Si; O to 1 Si"}, "top": {"eV_against_the_top_on_the_structures_mesh": 0.0, "parting_Ir1–O19_Å": 2.4, "bonded": "Ir to 2 Si; O to 1 Si (×2); C to 1 Si"}, "after": {"eV_against_the_top_on_the_structures_mesh": -0.91, "parting_Ir1–O19_Å": 4.73, "bonded": "Ir to 2 Si; O to 1 Si (×2); C to 1 Si"}}, "at_the_top": {"bonds_to_the_slab_Å": {"Ir1–Si(l)": [2.32, 2.32], "O19–Si(l)": [2.24], "C22–Si(l)": [1.97], "O27–Si(l)": [1.66]}, "own_bonds_Å": {"Ir1–C2": 2.17, "Ir1–C5": 2.15, "C2–C5": 1.43, "Ir1–C8": 2.3, "Ir1–C11": 2.23, "C8–C11": 1.39, "C14–C18": 1.49, "C18–O19": 1.35, "C18–C20": 1.36, "C20–C22": 1.48, "C22–C23": 1.51, "C22–O27": 1.52}, "bader_charge_e": -2.35, "bader_charges_e": {"Ir1": -0.28, "C2": -0.09, "C5": -0.09, "C8": -0.11, "C11": -0.11, "C14": 0.02, "C18": 0.54, "O19": -1.14, "C20": -0.05, "C22": -0.2, "C23": 0.03, "O27": -1.27}, "work_function_eV": {"the_layer_alone": 5.2, "with_it": 4.47}, "wavenumbers_cm-1": "83i 52 85 96 98 115 116 125 132 147 159 160 180 196 213 218 230 254 296 300 328 400 411 426 464 497 506 572 612 622 673 692 751 780 796 820 906 909 913 943 955 959 979 992 1013 1020 1030 1068 1167 1168 1186 1188 1198 1234 1300 1345 1350 1401 1410 1416 1418 1421 1428 1474 1487 1584 2930 2939 2996 2997 3004 3009 3026 3029 3032 3037 3066 3084 3095 3107 3140", "structure_Å": "Ir1 0.00 0.00 3.23; C2 -1.58 -0.03 4.73; H3 -2.46 0.55 4.46; H4 -1.19 0.19 5.73; C5 -1.39 -1.34 4.18; H6 -0.88 -2.10 4.77; H7 -2.16 -1.74 3.51; C8 1.87 -1.11 3.97; H9 2.73 -0.76 3.40; H10 1.71 -2.19 3.95; C11 1.33 -0.34 4.99; H12 0.76 -0.82 5.80; H13 1.78 0.63 5.23; C14 0.09 3.11 5.13; H15 -0.58 3.79 4.57; H16 -0.51 2.23 5.41; H17 0.44 3.62 6.04; C18 1.24 2.73 4.25; O19 0.95 2.19 3.05; C20 2.55 2.96 4.53; H21 2.86 3.45 5.46; C22 3.53 2.74 3.44; C23 4.81 3.50 3.67; H24 5.27 3.17 4.62; H25 4.61 4.58 3.74; H26 5.52 3.32 2.86; O27 3.91 1.28 3.27; Si(l) 0.03 -1.77 1.73; Si(l) -1.52 0.89 1.73; Si(l) 2.55 3.09 1.77; Si(l) 4.14 0.78 1.70"}}, "run_times": ["a search for a fragment's layers with the learned potential PET-MAD (179 atoms): 1,794 s on 16 vCPUs (AMD EPYC).", "anneals by molecular dynamics, and relaxations with a learned potential, and not DFT (162 atoms): 103 s on one shared H100.", "relaxations with a learned potential, and not DFT (162 atoms): 1 s on one shared H100.", "rev-vdW-DF2 relaxation of a slab in our DFT code, 4 runs (162 atoms): 174 to 242 s each on 16 vCPUs (AMD EPYC, Intel Xeon).", "a run of our DFT code that needed more memory, 3 runs (162 to 189 atoms): 248 to 461 s each on 16 vCPUs (AMD EPYC, Intel Xeon).", "rev-vdW-DF2 single point on a slab in our DFT code, with a search for lower electronic states, 3 runs (162 to 189 atoms): 625 to 1,292 s each on 32 vCPUs (AMD EPYC, Intel Xeon).", "a search for a fragment's poses with the learned potential PET-MAD (189 atoms): 3,696 s on 16 vCPUs (AMD EPYC).", "a search for a step's saddles with the learned potential PET-MAD (189 atoms): 4,235 s on 16 vCPUs (AMD EPYC).", "rev-vdW-DF2 search for a saddle and its ends in our DFT code, with the learned potential PET-MAD choosing the steps (189 atoms): 4,084 s on 16 vCPUs (AMD EPYC).", "r²SCAN+rVV10 single point on a slab in our DFT code, with a search for lower electronic states, 2 runs (162 to 189 atoms): 712 to 1,098 s each on 16 vCPUs (AMD EPYC, Intel Xeon).", "optB88-vdW single point on a slab in our DFT code, with a search for lower electronic states, 2 runs (162 to 189 atoms): 249 to 358 s each on 16 vCPUs (AMD EPYC, Intel Xeon).", "RPBE single point on a slab in our DFT code, with a search for lower electronic states, 2 runs (162 to 189 atoms): 132 to 200 s each on 16 vCPUs (AMD EPYC).", "rev-vdW-DF2 single point on a slab in our DFT code, with a search for lower electronic states (162 atoms): 105 s on 16 vCPUs (AMD EPYC).", "rev-vdW-DF2 force constants of an adsorbate by finite differences in our DFT code, 5 runs (189 atoms): 1,582 to 2,880 s each on 16 vCPUs (AMD EPYC)."]}